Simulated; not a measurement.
{"formula": "Pd2AuZn", "space_group": "Fm-3m", "property": "orbital make-up of the electronic states", "method": {"name": "r²SCAN, with Löwdin's projections of the states", "program": "our DFT code", "known_error": "In our tests on 61 crystals, our DFT code and VASP agreed within 0.05 eV on a centre and 1 point on a share nine times in ten, but another choice of orbitals often changes a share by 10 to 60% of itself, and typically moves a centre by 0.1 eV, or by 0.3 for an early metal's d and 0.7 for a metal's p."}, "notes": ["Our DFT code projects the states on free atoms' orbitals, made orthogonal by Löwdin's method, and our own script averages over energy, so counts and shares are approximate.", "A shell's centre is the mean energy of the middle 80% of its filled states, over all its element's atoms, and its marks are the means around their 10% and 90% points. Its count includes its share of the bonds, so a formally empty shell has one too.", "In our tests against measurement (in arXiv:1505.05245 and arXiv:2007.11150), r²SCAN put the d states of Zn and Cd 1.6 to 3.2 eV too high.", "Energies are from the Fermi level, and states are counted down to −12 eV, or −17 for Zn 3d. A shell may have gaps between its marks, so its centre is a mean and needn't be a level. Weight in a distant band can pull a mark far out, and the centre too.", "Densities of states are of both spins, and are converged to about 5%, except beside narrow peaks and in dips. Those at the Fermi level are averaged over about 0.1 eV, so beside a steep edge they take in its tail.", "These states are calculated without spin–orbit coupling, which would split Au 5d."], "caution": "Some of these results are doubtful; see the notes after them.", "structure": {"cell": {"a": 6.253}, "sites": [["Pd", "8c", 0.25, 0.25, 0.25], ["Au", "4a", 0, 0, 0], ["Zn", "4b", 0.5, 0.5, 0.5]], "relaxed_in": "r²SCAN", "starting_structure": "a calculated one from the Materials Project"}, "values": {"filled_shells": {"Pd 4d": {"electrons_per_atom": 9.5, "centre_eV": -2.77, "lower_mark_eV": -5.3, "upper_mark_eV": -1.3}, "Au 5d": {"electrons_per_atom": 9.8, "centre_eV": -4.39, "lower_mark_eV": -5.8, "upper_mark_eV": -1.7}, "Zn 3d": {"electrons_per_atom": 10.0, "centre_eV": -7.28, "lower_mark_eV": -7.4, "upper_mark_eV": -6.6}}, "states_at_the_fermi_level_per_eV_per_atom": 0.25, "mean_states_per_eV_per_atom_in_ranges_from_the_fermi_level": {"−1.5 to 0 eV": 0.79, "−0.3 to 0 eV": 0.17, "0 to 0.3 eV": 0.33, "0 to 1.5 eV": 0.31}, "shares_at_the_fermi_level_percent": {"Pd 4d": 37, "Au 5d": 7, "the rest": 55}, "states_at_the_fermi_level_per_eV_per_atom_of_its_element": {"Pd 4d": 0.18, "Au 5d": 0.073, "Zn 3d": 0.005}}, "ground_state": {"method": "r²SCAN", "program": "our DFT code", "energy_above_hull_meV_per_atom": 51, "magnetic_order": "none"}, "notes_on_the_results": {"notes": ["Within 1.5 eV of the Fermi level the density of states, per eV and atom and averaged over about 0.1 eV, is highest (2.25) at −1.20 eV. It stays above half of that from −1.53 to −1.07 eV, which reaches beyond those 1.5 eV. Within 1.5 eV of the Fermi level it is lowest (0.17) at −0.15 eV.", "The rest of the states lies in shells that aren't named, such as most elements' outer s, or in no orbital, as between the atoms. At the Fermi level it is so large that the named shells are a poor description. Most metals' empty p shells aren't projected on, so their neighbours' counts and shares take in part of that weight.", "The remaining notes are on the crystal's structure and ground state.", "The crystal lies 51 meV per atom above another structure of this formula, one from Alexandria in space group P4/mmm."]}, "run_times": {"this_property": ["Our DFT code, r²SCAN single point with density of states (4 atoms, 10×10×10 k-mesh, 18×18×18 k-mesh for the density of states): 17 s on 4 vCPUs (Intel Xeon)."]}}